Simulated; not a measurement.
{"formula": "FePS3", "space_group": "C2/m", "property": "a calculation that gave no result", "of": {"calculation": "the electrons' response", "settings": {"functional": "hse06"}}, "method": {"name": "the electrons' response in HSE06, for the crystal as relaxed in r²SCAN+rVV10", "program": "dft"}, "notes": ["The remaining notes are on the crystal's structure and ground state.", "r²SCAN's large moments can open a gap in a chalcogenide or pnictide of Fe, Co or Ni that is really a metal, as FeSe is, though a real gap may also be over twice as wide.", "r²SCAN+rVV10 can choose the wrong magnetic order, or give one to a crystal that really has none."], "structure": {"cell": {"a": 5.864, "b": 10.302, "c": 6.697, "beta": 107.3}, "sites": [["Fe", "4g", 0, 0.1762, 0], ["P", "4i", 0.4467, 0, 0.829], ["S", "4i", 0.239, 0, 0.2395], ["S", "8j", 0.2476, 0.3336, 0.2481]], "relaxed_in": "r²SCAN+rVV10", "starting_structure": "a measured one from the Crystallography Open Database"}, "ground_state": {"method": "r²SCAN+rVV10", "program": "dft", "energy_above_hull_meV_per_atom": 6, "magnetic_order": "antiferromagnetic"}, "notes_on_the_results": {"notes": ["The electrons, or their response, did not reach self-consistency."]}, "run_times": {"this_calculation": ["HSE06 single point (20 atoms, 30 k-points, spin-polarised): 67 s on 16 vCPUs (Intel Xeon).", "HSE06 DFPT permittivity and Born charges with their ground state, stopped by an error, 2 runs (20 atoms, 30 k-points, spin-polarised): 25 to 27 min each on 32 vCPUs (AMD EPYC).", "Together these used 28 vCPU-hours."]}}